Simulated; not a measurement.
{"formula": "VNi6Ge", "space_group": "P4/mmm", "property": "relaxed structure and formation energy", "method": {"name": "r²SCAN", "program": "dft", "known_error": "On magnetic metals in our tests, it missed measured formation enthalpies by 0.08 eV per atom and volumes by 2% on average. Its competing phases and elements may have used any of our builds. Put on one zero, their energies agreed within 0.13 meV per atom in nine of ten, but about one magnetic run in fifty ended in another state."}, "notes": ["A learned potential took the relaxation's first steps, and DFT finished it. No distortion of lower symmetry was looked for, except any that an order of spins or orbitals brings, so the crystal may be unstable against one.", "The hull is built from a list of measured and predicted phases of these elements, in the same method. Most of those were relaxed by a learned potential and then loosely by DFT, which in a few left the potential's cell as it was.", "In our tests the cohesive energies of 22 transition metals missed by 0.4 eV per atom on average, and a compound carries its elements' errors in proportion.", "The states at the Fermi level are averaged over about 0.1 eV.", "A label such as Ni1 counts that element's sites, in the structure's order.", "The formation energy is relative to bcc V, ferromagnetic fcc Ni and diamond Ge.", "Our list of phases has no other structure of this formula, so none was compared."], "caution": "Some of these results are doubtful; see the notes after them.", "structure": {"cell": {"a": 3.525, "c": 7.048}, "sites": [["V", "1a", 0, 0, 0], ["Ni", "1c", 0.5, 0.5, 0], ["Ni", "1d", 0.5, 0.5, 0.5], ["Ni", "4i", 0, 0.5, 0.2446], ["Ge", "1b", 0, 0, 0.5]], "relaxed_in": "r²SCAN", "before_relaxation": {"source": "a calculated one, made by putting other elements into a structure from the Materials Project or the Crystallography Open Database and relaxing it with the learned potential PET-OMat", "space_group": "P4/mmm", "cell": {"a": 3.56, "c": 7.123}, "sites": [["V", "1a", 0, 0, 0], ["Ni", "1c", 0.5, 0.5, 0], ["Ni", "1d", 0.5, 0.5, 0.5], ["Ni", "4i", 0, 0.5, 0.2444], ["Ge", "1b", 0, 0, 0.5]]}}, "values": {"formation_energy_eV_per_atom": -0.222, "energy_above_hull_meV_per_atom": 12, "cohesive_energy_eV_per_atom": 4.78, "band_gap_eV": 0.0, "states_at_fermi_level_per_eV_per_atom": 0.65, "unenhanced_sommerfeld_coefficient_mJ_per_K2_per_mol_of_atoms": 1.52, "density_g_per_cm3": 9.02, "volume_Å3_per_atom": 10.95, "magnetic_order": "ferromagnetic", "kind_of_order_is_decided_in_this_method": false, "net_moment_μB_per_formula_unit": 0.21, "dimensions_of_bonding": 3, "is_polar": false, "nearest_neighbours_Å": {"Ni–Ni": 2.47, "V–Ni": 2.47, "Ni–Ge": 2.49}, "neighbours": {"V": "12 Ni (8 at 2.47 and 4 at 2.49 Å) [cuboctahedron]", "Ni1": "8 Ni at 2.47 Å and 4 V at 2.49 Å [cuboctahedron]", "Ni2": "4 Ge at 2.49 Å and 8 Ni at 2.52 Å [cuboctahedron]", "Ni3": "2 V at 2.47 Å, 8 Ni (2 at 2.47, 4 at 2.49 and 2 at 2.52 Å) and 2 Ge at 2.52 Å [cuboctahedron]", "Ge": "12 Ni (4 at 2.49 and 8 at 2.52 Å) [cuboctahedron]"}, "shortest_distances_of_other_pairs_Å": {"V–Ge": 3.52, "V–V": 3.53, "Ge–Ge": 3.53}, "lowest_mixture_of_other_formulas": [{"formula": "Ni3Ge", "space_group": "Pm-3m", "share_of_atoms": 0.5, "formation_energy_eV_per_atom": -0.244, "structure_is_from": "the Materials Project"}, {"formula": "VNi3", "space_group": "I4/mmm", "share_of_atoms": 0.5, "formation_energy_eV_per_atom": -0.223, "structure_is_from": "the Materials Project"}], "energy_above_that_mixture_meV_per_atom": 12}, "notes_on_the_results": {"notes": ["The relaxed crystal is itself among the listed phases, one from Alexandria.", "The magnetic order is undecided, since the lowest states are too close to rank with confidence. DFT often gives a metal weak moments that the real one lacks, so this one's may not be real."]}, "run_times": {"relaxation_and_ground_state": ["The learned potential PET-OMat, first guess at the structure, which DFT may not use (8 atoms): 9 s on 4 vCPUs (AMD EPYC).", "r²SCAN single point, 12 runs: from 5 s (8 atoms, 100 k-points, spin-polarised) to 65 s (16 atoms, 256 k-points, spin-polarised, light settings) on 4 vCPUs, summing to 5.5 min.", "r²SCAN relaxation, 2 runs (8 atoms, 432 k-points, spin-polarised, 5 steps): 31 to 45 s each on 4 vCPUs (Intel Xeon).", "r²SCAN single point with band energies (8 atoms, 980 k-points, bands at 242 k-points, spin-polarised): 75 s on 4 vCPUs (Intel Xeon 6975P-C).", "Together these used 33 vCPU-minutes."]}}